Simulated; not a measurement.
{"formula": "Sr2Ag4ZnSn3", "space_group": "P-4m2", "property": "Mössbauer parameters", "of": {"nucleus": "119Sn"}, "method": {"name": "r²SCAN", "program": "dft", "known_error": "In our tests its isomer shifts missed 27 measured ones by 0.12 mm/s on average, and its splittings were typically a quarter off, and too large for tin(II)."}, "notes": ["The parameters are for atoms at rest. Velocities are for the γ ray of 23.87 keV. The splitting has the sign of eQVzz, for the excited level's tabulated quadrupole moment Q of −132 mb (Stone, IAEA, INDC(NDS)-0833, 2021). A site's number counts its element's sites in the structure's order.", "The isomer shift is against CaSnO₃ or SnO₂, from the density at the nucleus by a straight line that is fitted to the measured shifts of 27 sites. How well it ranks similar crystals hasn't been tested.", "Spin–orbit coupling is left out, which can move the gradients at and beside Sn. In our tests it moved some heavy elements' by next to nothing, and Bi's in Bi₂Se₃ by over half."], "values": {"sites": {"Sn1": {"isomer_shift_mm_per_s": 1.97, "quadrupole_splitting_mm_per_s": 0.56, "Vzz_1e21_V_per_m2": -6.78, "asymmetry": 0, "Vzz_axis": "along c"}, "Sn2": {"isomer_shift_mm_per_s": 1.94, "quadrupole_splitting_mm_per_s": -0.32, "Vzz_1e21_V_per_m2": 3.83, "asymmetry": 0.12, "Vzz_axis": "along c (towards a neighbouring Ag)"}}, "mean_isomer_shift_mm_per_s": 1.95}, "structure": {"cell": {"a": 4.631, "c": 11.433}, "sites": [["Sr", "2g", 0, 0.5, 0.2479], ["Ag", "1a", 0, 0, 0], ["Ag", "1b", 0.5, 0.5, 0], ["Ag", "2g", 0, 0.5, 0.6266], ["Zn", "1c", 0.5, 0.5, 0.5], ["Sn", "1d", 0, 0, 0.5], ["Sn", "2g", 0, 0.5, 0.8639]], "relaxed_in": "r²SCAN", "starting_structure": "a calculated one from the Alexandria database"}, "ground_state": {"method": "r²SCAN", "program": "dft", "energy_above_hull_meV_per_atom": 49, "magnetic_order": "none"}, "notes_on_the_results": {"notes": ["By Löwdin's projections, Sn1's valence shell holds 1.53 s and 3.37 p electrons, of which the p orbital along the axis of Vzz holds 1.12 electrons, and the two across it 1.13 each on average; Sn2's valence shell holds 1.47 s and 3.26 p electrons, of which the p orbital along the axis of Vzz holds 1.04 electrons, and the two across it 1.11 each on average. These counts move charge from anions to cations, so they compare only between sites with like neighbours, and to about 0.03 electron. In our tests an imbalance of under 0.2 electron followed the gradient poorly. In a few test crystals an s electron was worth about +3.6 mm/s of shift, and a p electron −0.4."]}, "run_times": {"this_property": ["r²SCAN single point with electric field gradients, 2 runs (10 atoms): 13 s (768 k-points) and 29 s (1,620 k-points) on 16 vCPUs (AMD EPYC).", "r²SCAN single point (10 atoms, 384 k-points): 52 s on 4 vCPUs (AMD EPYC).", "Together these used 15 vCPU-minutes."]}}